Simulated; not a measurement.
{"formula": "Cs9AlO4", "space_group": "I4/mcm", "property": "magnetic moments under pressure", "method": {"name": "r²SCAN+rVV10, from cells of slightly less and more volume with the shape and atoms relaxed, at 0 K", "program": "dft", "known_error": "In our tests of r²SCAN on three strongly magnetic metals, the net moment's fall with pressure was within 12% of the measured one in two of them, but three times too small in YFe₂, and in 29 crystals whose d ln m/d ln V was 1 or more, another meta-GGA found no magnetic order in half, and typically differed by a factor of two in the rest."}, "caution": "Some of these results are doubtful; see the notes after them.", "structure": {"cell": {"a": 15.541, "c": 12.261}, "sites": [["Cs", "4c", 0, 0, 0], ["Cs", "8h", 0.0808, 0.5808, 0], ["Cs", "8h", 0.3397, 0.8397, 0], ["Cs", "16j", 0.2761, 0, 0.25], ["Al", "4b", 0, 0.5, 0.25], ["O", "16l", 0.066, 0.566, 0.3364]], "relaxed_in": "r²SCAN+rVV10", "starting_structure": "a calculated one from the Materials Project"}, "values": {"log_moment_slope_with_log_volume": -0.19, "hydrostatic_bulk_modulus_GPa": 3.8}, "ground_state": {"method": "r²SCAN+rVV10", "program": "dft", "energy_above_hull_meV_per_atom": 0, "magnetic_order": "ferromagnetic", "kind_of_order_is_decided_in_this_method": false}, "notes_on_the_results": {"notes": ["With 2% less and more volume (steps of 0.02 in ln V), and the shape and atoms relaxed, in the same magnetic order, the pressure changes by +0.08 and −0.07 GPa, which is a bulk modulus of 3.8 GPa. Each 1% of volume changes a by 0.44% and c by 0.13%.", "The integral of the spin density's size, which is 0.12 μB per atom, changes by +0.48% when squeezed and by −0.27% when stretched, so d ln m/d ln V is −0.19. The net moment changes by +0.010 and −0.011 μB per formula unit.", "A small strain leads to a lower energy, so the structure may be unstable, and these results are for it with its symmetry kept.", "The remaining notes are on the crystal's structure and ground state.", "The magnetic order is undecided, since the lowest states are too close to rank with confidence. DFT often gives a metal weak moments that the real one lacks, so this one's may not be real.", "In its magnetic order, a distortion strains the crystal by up to 0.2% and shifts atoms by up to 0.01 Å, which is averaged out in the structure that is given."]}, "run_times": {"this_property": ["r²SCAN+rVV10 relaxation in a fixed cell, 8 runs (28 atoms, 4×4×4 k-mesh, spin-polarised): from 4.9 min (1 step) to 13 min (3 steps) on 16 vCPUs (AMD EPYC), summing to 77 min."]}}